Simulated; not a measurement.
{"formula": "Ba7SrPd3", "space_group": "Cm", "property": "relaxed structure and formation energy", "method": {"name": "r²SCAN+rVV10", "program": "dft", "known_error": "On layered crystals in our tests, it missed measured formation enthalpies by 0.08 eV per atom and volumes by 1.9% on average. Its competing phases and elements may have used any of our builds. Put on one zero, their energies agreed within 0.13 meV per atom in nine of ten, but about one magnetic run in fifty ended in another state."}, "notes": ["A learned potential took the relaxation's first steps, and DFT finished it. No distortion of lower symmetry was looked for, except any that an order of spins or orbitals brings, so the crystal may be unstable against one.", "The hull is built from a list of measured and predicted phases of these elements, in the same method. Most of those were relaxed by a learned potential and then loosely by DFT, which in a few left the potential's cell as it was.", "In our tests the cohesive energies of 22 transition metals missed by 0.4 eV per atom on average, and a compound carries its elements' errors in proportion.", "The states at the Fermi level are averaged over about 0.1 eV.", "A label such as Ba1 counts that element's sites, in the structure's order.", "Our list of phases has no other structure of this formula, so none was compared."], "structure": {"cell": {"a": 14.95, "b": 9.043, "c": 10.782, "beta": 133.63}, "sites": [["Ba", "2a", 0, 0, 0], ["Ba", "2a", 0.0715, 0, 0.6712], ["Ba", "2a", 0.5012, 0, 0.994], ["Ba", "4b", 0.253, 0.2445, 0.5054], ["Ba", "4b", 0.3178, 0.2429, 0.1626], ["Sr", "2a", 0.5618, 0, 0.6641], ["Pd", "2a", 0.2848, 0, 0.334], ["Pd", "4b", 0.0355, 0.2501, 0.8324]], "relaxed_in": "r²SCAN+rVV10", "before_relaxation": {"source": "a calculated one from the Alexandria database", "space_group": "Cm", "cell": {"a": 14.995, "b": 9.185, "c": 10.901, "beta": 133.31}, "sites": [["Ba", "2a", 0, 0, 0], ["Ba", "2a", 0.0722, 0, 0.672], ["Ba", "2a", 0.499, 0, 0.9943], ["Ba", "4b", 0.2511, 0.2449, 0.5046], ["Ba", "4b", 0.3184, 0.2435, 0.1638], ["Sr", "2a", 0.5597, 0, 0.6648], ["Pd", "2a", 0.2853, 0, 0.3354], ["Pd", "4b", 0.035, 0.251, 0.8321]]}}, "values": {"formation_energy_eV_per_atom": -0.344, "energy_above_hull_meV_per_atom": 8, "cohesive_energy_eV_per_atom": 3.15, "band_gap_eV": 0.0, "states_at_fermi_level_per_eV_per_atom": 0.49, "unenhanced_sommerfeld_coefficient_mJ_per_K2_per_mol_of_atoms": 1.15, "density_g_per_cm3": 4.31, "volume_Å3_per_atom": 47.96, "magnetic_order": "none", "dimensions_of_bonding": 2, "is_polar": true, "nearest_neighbours_Å": {"Sr–Pd": 3.08, "Ba–Pd": 3.1}, "neighbours": {"Ba1": "3 Pd (1 at 3.15 and 2 at 3.16 Å)", "Ba2, Ba3, Ba4 and Ba5": "2 Pd at 3.10 to 3.12 Å (92 to 93° apart)", "Sr": "3 Pd (1 at 3.08 and 2 at 3.09 Å)", "Pd1 and Pd2": "1 Sr at 3.08 to 3.09 Å and 5 Ba at 3.10 to 3.16 Å"}, "lowest_mixture_of_other_formulas": [{"formula": "Ba2SrPd", "space_group": "Immm", "share_of_atoms": 0.364, "formation_energy_eV_per_atom": -0.337, "structure_is_from": "Alexandria"}, {"formula": "Ba2Pd", "space_group": "R3m", "share_of_atoms": 0.341, "formation_energy_eV_per_atom": -0.415, "structure_is_from": "OQMD"}, {"formula": "Ba10Pd3", "space_group": "C2", "share_of_atoms": 0.295, "formation_energy_eV_per_atom": -0.3, "structure_is_from": "our own calculations"}], "energy_above_that_mixture_meV_per_atom": 8}, "notes_on_the_results": {"notes": ["The strongest bonds, judged by their lengths, form layers, and the shortest contact between those is Ba–Ba at 4.71 Å.", "The formation energy is relative to bcc Ba, fcc Sr (ferromagnetic in r²SCAN+rVV10, unlike the real metal; the moments lower that metal by about 8 meV per Sr atom) and fcc Pd (ferromagnetic in r²SCAN+rVV10, unlike the real metal; the moments lower that metal by about 10 meV per Pd atom).", "The relaxed crystal is itself among the listed phases, one from Alexandria.", "No moments survive from a start with parallel spins."]}, "run_times": {"relaxation_and_ground_state": ["The learned potential PET-MAD, first guess at the structure, which DFT may not use (11 atoms): 15 s on 4 vCPUs (Intel Xeon).", "r²SCAN+rVV10 single point (11 atoms, 24 k-points, spin-polarised): 2.7 min on 4 vCPUs (AMD EPYC).", "r²SCAN+rVV10 single point, 2 runs (11 atoms, 4×4×4 k-mesh, light settings): 10 s and 54 s (spin-polarised) on 16 vCPUs (AMD EPYC).", "r²SCAN+rVV10 relaxation, 2 runs (11 atoms): 24 s (72 k-points, 5 steps) and 27 s (180 k-points, 2 steps) on 16 vCPUs (AMD EPYC).", "r²SCAN+rVV10 single point with band energies (11 atoms, 96 k-points, bands at 133 k-points): 44 s on 16 vCPUs (AMD EPYC).", "Together these used 54 vCPU-minutes."]}}